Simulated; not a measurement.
{"formula": "Mg2CuAuBi2", "space_group": "Pm", "property": "relaxed structure and formation energy", "method": {"name": "r²SCAN", "program": "dft", "known_error": "On compounds other than oxides and halides in our tests, it missed measured formation enthalpies by 0.06 eV per atom and volumes by 1.6% on average. Its competing phases and elements may have used any of our builds. Put on one zero, their energies agreed within 0.13 meV per atom in nine of ten, but about one magnetic run in fifty ended in another state."}, "notes": ["A learned potential took the relaxation's first steps, and DFT finished it. No distortion of lower symmetry was looked for, except any that an order of spins or orbitals brings, so the crystal may be unstable against one.", "The values with spin–orbit coupling rest on a further run, with no atom moved. All the others leave it out. In our tests on four compounds of Pb, formation energies lay 0.12 eV per atom below measured enthalpies on average without the coupling, and 0.03 below with it.", "The hull is built from a list of measured and predicted phases of these elements, in the same method. Most of those were relaxed by a learned potential and then loosely by DFT, which in a few left the potential's cell as it was.", "In our tests the cohesive energies of 22 transition metals missed by 0.4 eV per atom on average, and a compound carries its elements' errors in proportion.", "Without spin–orbit coupling, which lowers free atoms of Tl, Pb, Bi and Po, the cohesive energy is too high.", "The states at the Fermi level are averaged over about 0.1 eV.", "A label such as Mg1 counts that element's sites, in the structure's order.", "Our list of phases has no other structure of this formula, so none was compared."], "structure": {"cell": {"a": 7.974, "b": 4.605, "c": 15.277, "beta": 100.15}, "sites": [["Mg", "1a", 0, 0, 0], ["Mg", "1a", 0.2476, 0, 0.7441], ["Mg", "1a", 0.4954, 0, 0.4904], ["Mg", "1a", 0.7468, 0, 0.2452], ["Mg", "1b", 0.0084, 0.5, 0.4966], ["Mg", "1b", 0.2562, 0.5, 0.2491], ["Mg", "1b", 0.5072, 0.5, 0.0011], ["Mg", "1b", 0.7598, 0.5, 0.7472], ["Cu", "1a", 0.0635, 0, 0.1853], ["Cu", "1a", 0.5658, 0, 0.6819], ["Cu", "1a", 0.8127, 0, 0.4321], ["Cu", "1b", 0.5657, 0.5, 0.1867], ["Au", "1a", 0.3191, 0, 0.9383], ["Au", "1b", 0.065, 0.5, 0.6814], ["Au", "1b", 0.317, 0.5, 0.433], ["Au", "1b", 0.8137, 0.5, 0.9371], ["Bi", "1a", 0.1099, 0, 0.3668], ["Bi", "1a", 0.3783, 0, 0.1315], ["Bi", "1a", 0.6238, 0, 0.8625], ["Bi", "1a", 0.8592, 0, 0.6133], ["Bi", "1b", 0.1285, 0.5, 0.8725], ["Bi", "1b", 0.3954, 0.5, 0.6262], ["Bi", "1b", 0.643, 0.5, 0.3698], ["Bi", "1b", 0.8806, 0.5, 0.1309]], "relaxed_in": "r²SCAN", "before_relaxation": {"source": "a calculated one from the Open Quantum Materials Database", "space_group": "Pm", "cell": {"a": 8.051, "b": 4.646, "c": 15.426, "beta": 100.01}, "sites": [["Mg", "1a", 0, 0, 0], ["Mg", "1a", 0.2462, 0, 0.7433], ["Mg", "1a", 0.4943, 0, 0.4896], ["Mg", "1a", 0.7472, 0, 0.2453], ["Mg", "1b", 0.0075, 0.5, 0.4957], ["Mg", "1b", 0.2564, 0.5, 0.2492], ["Mg", "1b", 0.5064, 0.5, 0.0006], ["Mg", "1b", 0.7597, 0.5, 0.7468], ["Cu", "1a", 0.0644, 0, 0.1848], ["Cu", "1a", 0.5646, 0, 0.6813], ["Cu", "1a", 0.8114, 0, 0.4316], ["Cu", "1b", 0.5661, 0.5, 0.1861], ["Au", "1a", 0.3192, 0, 0.9385], ["Au", "1b", 0.064, 0.5, 0.6805], ["Au", "1b", 0.3168, 0.5, 0.4326], ["Au", "1b", 0.8132, 0.5, 0.9376], ["Bi", "1a", 0.1098, 0, 0.3663], ["Bi", "1a", 0.3796, 0, 0.1314], ["Bi", "1a", 0.6236, 0, 0.8622], ["Bi", "1a", 0.8583, 0, 0.6125], ["Bi", "1b", 0.1277, 0.5, 0.8719], ["Bi", "1b", 0.3943, 0.5, 0.6254], ["Bi", "1b", 0.6424, 0.5, 0.3691], ["Bi", "1b", 0.8812, 0.5, 0.131]]}}, "values": {"formation_energy_eV_per_atom": -0.249, "energy_above_hull_meV_per_atom": 45, "cohesive_energy_eV_per_atom": 2.8, "band_gap_eV": 0.0, "states_at_fermi_level_per_eV_per_atom": 0.15, "unenhanced_sommerfeld_coefficient_mJ_per_K2_per_mol_of_atoms": 0.36, "density_g_per_cm3": 8.75, "volume_Å3_per_atom": 23.01, "magnetic_order": "none", "formation_energy_with_spin_orbit_eV_per_atom": -0.228, "band_gap_with_spin_orbit_eV": 0.0, "states_at_fermi_level_with_spin_orbit_per_eV_per_atom": 0.17, "dimensions_of_bonding": 3, "is_polar": true, "nearest_neighbours_Å": {"Cu–Bi": 2.72, "Mg–Au": 2.77, "Mg–Cu": 2.78, "Au–Bi": 2.84}, "neighbours": {"Mg1 and Mg2": "1 Cu at 2.79 to 2.86 Å, 3 Au at 2.80 to 2.92 Å and 6 Bi at 3.22 to 3.38 Å", "Mg3, Mg5 and Mg8": "2 Au at 2.77 to 2.86 Å, 2 Cu at 2.83 to 2.88 Å and 6 Bi at 3.16 to 3.36 Å", "Mg4": "4 Cu (2 at 2.78, 1 at 2.81 and 1 at 2.83 Å) and 6 Bi (1 at 3.14, 1 at 3.15 and 4 at 3.19 Å)", "Mg6": "1 Au at 2.77 Å, 3 Cu (1 at 2.80 and 2 at 2.84 Å) and 6 Bi at 3.18 to 3.30 Å", "Mg7": "3 Au (1 at 2.79 and 2 at 2.82 Å), 1 Cu at 2.79 Å and 6 Bi at 3.27 to 3.37 Å", "Cu1 and Cu3": "4 Bi at 2.73 to 2.78 Å and 4 Mg at 2.79 to 2.86 Å", "Cu2": "4 Bi (1 at 2.72 and 3 at 2.73 Å) and 4 Mg (2 at 2.85, 1 at 2.86 and 1 at 2.88 Å)", "Cu4": "4 Bi (1 at 2.76 and 3 at 2.79 Å) and 4 Mg (2 at 2.78, 1 at 2.79 and 1 at 2.80 Å)", "Au1": "4 Mg (2 at 2.82, 1 at 2.86 and 1 at 2.92 Å) and 4 Bi (2 at 2.84, 1 at 2.87 and 1 at 2.91 Å)", "Au2 and Au3": "4 Mg at 2.77 to 2.80 Å and 4 Bi at 2.87 to 2.93 Å", "Au4": "4 Mg (1 at 2.79, 2 at 2.82 and 1 at 2.86 Å) and 4 Bi (1 at 2.85, 2 at 2.88 and 1 at 2.91 Å)", "Bi1, Bi4 and Bi6": "2 Cu at 2.73 Å, 2 Au at 2.90 to 2.91 Å and 6 Mg at 3.15 to 3.38 Å", "Bi2 and Bi8": "3 Cu at 2.77 to 2.79 Å, 1 Au at 2.91 Å and 6 Mg at 3.14 to 3.32 Å", "Bi3": "1 Cu at 2.72 Å, 3 Au (1 at 2.87 and 2 at 2.88 Å) and 6 Mg at 3.20 to 3.37 Å", "Bi5": "4 Au (2 at 2.84, 1 at 2.85 and 1 at 2.87 Å) and 6 Mg at 3.21 to 3.30 Å", "Bi7": "3 Cu (2 at 2.75 and 1 at 2.76 Å), 1 Au at 2.93 Å and 6 Mg at 3.19 to 3.30 Å"}, "lowest_mixture_of_other_formulas": [{"formula": "MgAu", "space_group": "Pm-3m", "share_of_atoms": 0.333, "formation_energy_eV_per_atom": -0.61, "structure_is_from": "the Materials Project"}, {"formula": "Mg3Bi2", "space_group": "Ia-3", "share_of_atoms": 0.278, "formation_energy_eV_per_atom": -0.324, "structure_is_from": "the Materials Project"}, {"formula": "Bi", "share_of_atoms": 0.222}, {"formula": "Cu", "share_of_atoms": 0.167}], "energy_above_that_mixture_meV_per_atom": 45}, "notes_on_the_results": {"notes": ["The formation energy is relative to hcp Mg, fcc Cu, fcc Au and rhombohedral Bi.", "No lower state came from starting with parallel spins."]}, "run_times": {"relaxation_and_ground_state": ["The learned potential PET-MAD, first guess at the structure, which DFT may not use (24 atoms): 18 s on 4 vCPUs (Intel Xeon).", "r²SCAN single point (24 atoms, 18 k-points, spin-polarised): 2.0 min on 4 vCPUs (Intel Xeon).", "r²SCAN single point, 4 runs (24 atoms): from 23 s (70 k-points, light settings) to 71 s (180 k-points) on 16 vCPUs (Intel Xeon), summing to 3.2 min.", "r²SCAN relaxation (24 atoms, 64 k-points, 4 steps): 74 s on 16 vCPUs (Intel Xeon).", "r²SCAN single point with band energies (24 atoms, 80 k-points, bands at 148 k-points): 1.9 min on 16 vCPUs (Intel Xeon).", "r²SCAN single point with density of states (24 atoms, 40 k-points, 320-point k-mesh for the density of states): 74 s on 16 vCPUs (Intel Xeon).", "r²SCAN+SOC single point with density of states (24 atoms, 40 k-points, 320-point k-mesh for the density of states): 5.3 min on 16 vCPUs (Intel Xeon).", "Together these used 3.6 vCPU-hours."]}}